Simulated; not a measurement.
{"material": "amorphous Si₈₉Sr₁₁ oxynitride with 63% N", "family": "silicate glasses and oxynitrides", "design": {"base": "Si", "second": "Sr", "second_percent": 11, "third": null, "third_percent": 0, "fourth": null, "fourth_percent": 0, "nitrogen": 63}, "nominal_atomic_percent": {"N": 37.15, "O": 21.82, "Si": 36.52, "Sr": 4.51}, "method": "One cell of this glass, which learned potentials quenched from the melt and DFT then relaxed. One cell's values scatter about the glass's. Springs kept the hot anions from pairing. So fast a quench leaves more disorder than a real glass has, and the composition may really crystallise or unmix. VASP then calculated the cells in r²SCAN+rVV10 at one k-point, without spin. A cell counts as relaxed if no force is over 0.15 eV/Å. A learned potential proposes how the ions follow a strain or a field, and directions in which it slides are pinned. That can leave one cell's modulus a fifth too high. The moduli are Voigt's averages, an upper bound. Neighbours are counted within 1.32 times the cation's usual distance to its three nearest anions, and their means are over the cations. The mean bond length averages each kind of bond's median. The formation energy is from the elements' crystals and molecules, whose runs had their own cutoff and k-meshes, with no correction. The electrons' responses are plain r²SCAN's. The spectrum is of independent electrons on a finer mesh, with the empty bands raised by HSE06's shift. Tauc's line is fitted where α is 30,000 to 200,000 per cm, and no gap is given where it ends well below the cells' lowest transitions. The index is at 633 nm, from ε∞ in a finite field, with that spectrum's dispersion.", "check_against_measurements": {"summary": "Against measurements on dense films and bulk glasses of oxides and oxynitrides, this method's mean error, and its root-mean-square error in a change, were: density 1% low and 5% (45 cases); Young's modulus 18% low and 21% (29 cases); index 1% high and 3% (34 cases); dielectric constant κ 3% low and 37% (76 cases); Tauc gap 13% low and 23% (31 cases, and 1 with no value). Over amorphous materials of all sorts, they were 1% high and 2% for 50 bond lengths, and 1% high and 13% for 53 coordination numbers. No formation energy or thermal conductivity was compared.", "properties": {"density": {"bar": "met", "least_change_taken_as_resolved": "12%"}, "Young's modulus": {"bar": "missed, with an error in a change of 21% (23% among films), against a bar of 11% and 64% for predicting no change", "least_change_taken_as_resolved": "26%"}, "refractive index": {"bar": "missed, with an error in a change of 4.1% among films, against a bar of 3.5% and 19% for predicting no change", "least_change_taken_as_resolved": "7%"}, "dielectric constant κ": {"bar": "missed, with an error in a change of 37% (45% among films), against a bar of 15% and 90% for predicting no change", "least_change_taken_as_resolved": "45%"}, "Tauc gap": {"bar": "missed, with an error in a change of 23%, against a bar of 9% and 39% for predicting no change", "least_change_taken_as_resolved": "26%"}, "mean bond length": {"bar": "missed, with an error in a change of 2.7% among films, against a bar of 2% and 22% for predicting no change", "least_change_taken_as_resolved": "4%"}, "mean coordination number": {"bar": "missed, with an error in a change of 13% (15% among films), against a bar of 10% and 69% for predicting no change", "least_change_taken_as_resolved": "17%"}}}, "atoms_in_the_cell": {"N": 38, "O": 22, "Si": 37, "Sr": 5}, "density_g_per_cm3": 3.257, "youngs_modulus_gpa": 169.257, "mean_coordination": 4.381, "mean_bond_length_angstrom": 1.908, "formation_energy_ev_per_atom": -1.771, "static_dielectric_constant": 8.623, "refractive_index": 1.888, "tauc_gap_ev": 5.207, "bulk_modulus_gpa": 108.394, "shear_modulus_gpa": 68.263, "electronic_dielectric_constant": 3.479, "hse06_gap_between_levels_at_gamma_ev": 4.473, "failures": [], "structure_from_the_learned_potential": {"cubic_cell_side_angstrom": 10.65, "positions_angstrom": {"N": [[3.809, 7.457, 7.945], [4.428, 6.155, 0.938], [2.908, 7.621, 2.957], [7.431, 1.063, 6.123], [6.936, 2.562, 8.396], [0.125, 8.235, 0.986], [2.941, 1.901, 0.854], [0.031, 5.267, 6.195], [7.909, 8.812, 1.654], [2.284, 3.808, 4.823], [3.584, 10.627, 9.591], [1.626, 1.39, 8.957], [2.343, 4.327, 2.271], [5.52, 4.027, 0.748], [2.659, 4.312, 10.277], [1.262, 6.526, 9.185], [10.486, 5.437, 0.275], [5.622, 6.351, 5.989], [0.395, 2.914, 0.479], [9.067, 1.78, 3.902], [9.135, 4.222, 2.462], [7.352, 4.367, 4.244], [4.791, 4.84, 3.612], [8.222, 3.418, 0.087], [9.269, 6.61, 3.917], [3.969, 8.6, 5.333], [3.82, 2.166, 3.346], [1.104, 1.479, 3.301], [3.52, 10.407, 3.29], [6.935, 6.152, 2.188], [5.535, 3.625, 6.332], [2.731, 4.732, 7.33], [4.271, 2.471, 8.758], [8.654, 3.112, 6.321], [6.148, 1.297, 0.009], [9.943, 8.252, 6.022], [4.981, 5.14, 8.763], [9.979, 9.756, 3.479]], "O": [[1.851, 7.214, 6.533], [5.853, 0.163, 8.041], [0.558, 3.83, 8.716], [10.076, 0.263, 5.872], [9.549, 1.857, 8.961], [1.097, 9.457, 9.591], [6.283, 8.168, 3.883], [6.478, 7.398, 8.484], [2.325, 9.745, 7.292], [5.295, 8.425, 1.598], [0.64, 2.693, 6.126], [1.518, 9.23, 4.787], [7.033, 2.417, 2.302], [8.406, 6.017, 6.484], [9.66, 0.308, 1.455], [2.929, 8.294, 0.368], [6.442, 9.055, 6.25], [9.23, 7.488, 9.493], [1.692, 10.386, 1.487], [8.786, 4.481, 8.459], [5.115, 0.525, 5.357], [2.623, 1.171, 5.558]], "Si": [[3.828, 0.952, 4.504], [2.92, 8.935, 3.965], [9.507, 9.286, 1.863], [9.029, 1.522, 5.608], [1.522, 9.159, 0.501], [0.38, 2.351, 9.443], [9.221, 4.639, 6.863], [1.416, 4.233, 6.218], [2.147, 10.406, 8.751], [6.176, 0.003, 6.429], [9.713, 3.975, 0.879], [6.683, 2.744, 0.71], [5.558, 7.964, 5.31], [8.392, 3.002, 9.09], [2.974, 8.401, 6.683], [7.012, 2.694, 6.703], [1.131, 4.939, 9.78], [10.544, 7.088, 10.271], [5.431, 5.226, 2.036], [5.725, 1.541, 9.046], [2.082, 3.358, 0.993], [10.543, 9.455, 5.058], [9.639, 6.692, 5.556], [2.564, 0.94, 2.308], [2.366, 6.402, 7.863], [8.236, 5.531, 3.251], [1.575, 2.208, 4.84], [3.351, 3.824, 3.492], [4.301, 4.883, 10.411], [3.783, 7.594, 1.577], [10.196, 0.76, 2.975], [5.295, 6.569, 7.763], [8.145, 3.096, 3.322], [3.156, 1.575, 9.825], [6.741, 7.873, 2.322], [5.819, 4.819, 5.047], [4.289, 3.891, 7.732]], "Sr": [[8.564, 8.933, 7.821], [6.06, 0.175, 2.355], [5.181, 8.999, 9.791], [7.516, 5.952, 10.08], [0.881, 6.184, 2.878]]}}, "structure_relaxed_by_dft": {"cubic_cell_side_angstrom": 10.639, "positions_angstrom": {"N": [[3.795, 7.452, 7.928], [4.432, 6.15, 0.927], [2.91, 7.601, 2.954], [7.45, 1.052, 6.13], [6.926, 2.556, 8.392], [0.117, 8.224, 0.989], [2.945, 1.899, 0.852], [0.023, 5.264, 6.194], [7.888, 8.824, 1.651], [2.28, 3.804, 4.825], [3.572, 10.607, 9.566], [1.623, 1.386, 8.94], [2.341, 4.327, 2.271], [5.523, 4.022, 0.74], [2.657, 4.312, 10.263], [1.246, 6.518, 9.163], [10.473, 5.431, 0.275], [5.611, 6.342, 5.987], [0.403, 2.924, 0.467], [9.06, 1.782, 3.905], [9.135, 4.221, 2.466], [7.346, 4.366, 4.244], [4.792, 4.834, 3.609], [8.214, 3.406, 0.093], [9.257, 6.62, 3.908], [3.973, 8.599, 5.326], [3.812, 2.17, 3.339], [1.101, 1.473, 3.302], [3.523, 10.395, 3.281], [6.933, 6.142, 2.185], [5.525, 3.613, 6.324], [2.721, 4.721, 7.323], [4.265, 2.468, 8.75], [8.643, 3.118, 6.325], [6.146, 1.284, 0.013], [9.939, 8.249, 6.031], [4.974, 5.138, 8.747], [9.963, 9.746, 3.479]], "O": [[1.848, 7.194, 6.499], [5.833, 0.165, 8.021], [0.553, 3.826, 8.692], [10.094, 0.275, 5.857], [9.537, 1.85, 8.95], [1.075, 9.453, 9.58], [6.286, 8.157, 3.88], [6.462, 7.401, 8.484], [2.281, 9.722, 7.276], [5.288, 8.418, 1.604], [0.621, 2.684, 6.108], [1.52, 9.209, 4.773], [7.026, 2.417, 2.307], [8.387, 6.026, 6.476], [9.643, 0.312, 1.457], [2.92, 8.281, 0.362], [6.444, 9.036, 6.247], [9.198, 7.467, 9.495], [1.694, 10.369, 1.488], [8.761, 4.488, 8.458], [5.147, 0.53, 5.32], [2.642, 1.175, 5.557]], "Si": [[3.841, 0.951, 4.491], [2.924, 8.921, 3.956], [9.493, 9.273, 1.867], [9.043, 1.537, 5.616], [1.51, 9.148, 0.5], [0.38, 2.345, 9.428], [9.203, 4.646, 6.864], [1.404, 4.23, 6.213], [2.13, 10.39, 8.734], [6.186, 10.637, 6.415], [9.706, 3.97, 0.882], [6.68, 2.734, 0.711], [5.557, 7.949, 5.305], [8.38, 2.996, 9.083], [2.961, 8.394, 6.663], [7.004, 2.686, 6.701], [1.127, 4.931, 9.766], [10.529, 7.079, 10.256], [5.428, 5.217, 2.031], [5.716, 1.536, 9.039], [2.09, 3.358, 0.989], [10.535, 9.442, 5.055], [9.625, 6.696, 5.551], [2.559, 0.939, 2.303], [2.356, 6.392, 7.842], [8.23, 5.526, 3.254], [1.576, 2.199, 4.837], [3.348, 3.828, 3.494], [4.302, 4.875, 10.392], [3.782, 7.585, 1.569], [10.181, 0.762, 2.978], [5.284, 6.566, 7.757], [8.14, 3.097, 3.328], [3.152, 1.57, 9.807], [6.741, 7.859, 2.321], [5.814, 4.814, 5.047], [4.282, 3.882, 7.719]], "Sr": [[8.55, 8.916, 7.824], [6.068, 0.169, 2.38], [5.199, 9.008, 9.799], [7.483, 5.939, 10.078], [0.881, 6.179, 2.89]]}}, "run_times": ["melt and quench on the learned potential PET-MAD-S 1.6 (with VASP's single points, to correct its pressure), 6 runs (98 to 103 atoms): 4,886 to 5,483 s each on 4 vCPUs (AMD EPYC).", "r²SCAN+rVV10 relaxation in VASP, 6 runs (98 to 103 atoms): 187 to 1,903 s each on 16 vCPUs (AMD EPYC, Intel Xeon).", "r²SCAN response to a field in VASP, 4 runs (98 to 102 atoms): 1,285 to 1,693 s each on 16 vCPUs (AMD EPYC).", "r²SCAN+rVV10 force constants in VASP, 4 runs (98 to 102 atoms): 441 to 693 s each on 16 vCPUs (AMD EPYC, Intel Xeon).", "r²SCAN+rVV10 elastic constants in VASP, 6 runs (98 to 103 atoms): 539 to 1,366 s each on 16 vCPUs (AMD EPYC, Intel Xeon).", "HSE06 levels in VASP, 4 runs (98 to 102 atoms): 139 to 166 s each on 16 vCPUs (AMD EPYC).", "r²SCAN optical spectrum in VASP, 4 runs (98 to 102 atoms): 589 to 737 s each on 16 vCPUs (AMD EPYC, Intel Xeon).", "r²SCAN response to a field in VASP (again, by damped steps, as the Born charges had missed their sum rule) (98 atoms): 1,887 s on 16 vCPUs (AMD EPYC)."]}